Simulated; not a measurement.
{"formula": "ZrV2", "space_group": "Fd-3m", "property": "magnetic ground state among collinear orders", "method": {"name": "r²SCAN", "program": "dft", "known_error": "On metals of V to Ni other than oxides and halides in our tests, it told rightly whether a magnet has a net moment or is an antiferromagnet in 82 of 96, made strong magnets' net moments 14% too large on average, and gave moments to 13 of 22 that have no magnetic order. Its competing phases and elements may have used one too. Put on one zero, their energies agreed within 0.13 meV per atom in nine of ten, but about one magnetic run in fifty ended in another state."}, "notes": ["The moments are spins alone, and a site's is that within a sphere whose radius is about 0.4 of its atom's shortest bond.", "A real form can lie above another if it is made at high pressure or temperature. DFT can also misrank two forms, as r²SCAN puts rutile above anatase, and hcp Co above bcc.", "r²SCAN can give a metal moments that are too large, or that the real one lacks, and can choose the wrong order."], "caution": "Some of these results are doubtful; see the notes after them.", "values": {"magnetic_order": "antiferromagnetic", "kind_of_order_is_decided_in_this_method": false, "net_moment_μB_per_formula_unit": 0.0, "site_moments_μB": {"V": [1.18, -1.18]}, "list_of_orders": [{"order": "the ground state's order (spins opposed in 2/3 of the V–V pairs at 2.59 Å and 2/3 at 4.49 Å)", "energy_meV_per_magnetic_atom": -24}, {"order": "spins opposed in half of the V–V pairs at 2.59 Å and half at 4.49 Å (0.8 to 1.3 μB on V)", "energy_meV_per_magnetic_atom": -22}, {"order": "parallel spins (0.4 μB on V)", "energy_meV_per_magnetic_atom": -3.2}, {"order": "spins opposed in 2/3 of the V–V pairs at 2.59 Å and 1/3 at 4.49 Å (0.5 μB on V)", "energy_meV_per_magnetic_atom": -2.0}, {"order": "no moments", "energy_meV_per_magnetic_atom": 0}]}, "structure": {"origin_choice": 2, "cell": {"a": 7.42}, "sites": [["Zr", "8a", 0.125, 0.125, 0.125], ["V", "16d", 0.5, 0.5, 0.5]], "relaxed_in": "r²SCAN", "starting_structure": "a measured one from the Crystallography Open Database"}, "ground_state": {"method": "r²SCAN", "program": "dft", "energy_above_hull_meV_per_atom": 63}, "notes_on_the_results": {"notes": ["By their coarse meshes of k-points, the list's energies can be several meV off.", "Another structure of this formula, one from the Materials Project in space group P6_3/mmc, lies 15 meV per atom below the crystal.", "The magnetic order is undecided, since the lowest states are too close to rank with confidence. One of them has a net moment of 0.8 μB per formula unit, and the values are for another. Spins are opposed in 2/3 of the V–V pairs at 2.62 Å. The spins form alternating (100) layers, 1.9 Å apart.", "This is the lowest state found from eight collinear starts. The list's distances and energies, per V, are from rougher runs with fewer k-points, on the structure to which parallel spins first relaxed. With the two compared states relaxed and with the full k-points, this state lies 17.4 meV per V below parallel spins. The list leaves out further states, from +4.7 up.", "Parallel spins gain 17.2 meV per V over the state without moments, to which they first led, when they are relaxed from the opposed order's symmetrised structure and larger moments. The comparison of the orders is with that state.", "In its magnetic order, a distortion strains the crystal by up to 0.3%, which is averaged out in the structure that is given."]}}